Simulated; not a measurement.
{"formula": "LuAgSn", "space_group": "P-62m", "property": "orbital make-up of the electronic states", "method": {"name": "r²SCAN, with Löwdin's projections of the states", "program": "our DFT code", "known_error": "In our tests on 61 crystals, our DFT code and VASP agreed within 0.05 eV on a centre and 1 point on a share nine times in ten, but another choice of orbitals often changes a share by 10 to 60% of itself, and typically moves a centre by 0.1 eV, or by 0.3 for an early metal's d and 0.7 for a metal's p."}, "notes": ["Our DFT code projects the states on free atoms' orbitals, made orthogonal by Löwdin's method, and our own script averages over energy, so counts and shares are approximate.", "A shell's centre is the mean energy of the middle 80% of its filled states, over all its element's atoms, and its marks are the means around their 10% and 90% points. Its count includes its share of the bonds, so a formally empty shell has one too.", "Energies are from the Fermi level, and states are counted down to −12 eV, or −17 for Lu 5d, Sn 5s and Sn 5p. A shell may have gaps between its marks, so its centre is a mean and needn't be a level. Weight in a distant band can pull a mark far out, and the centre too.", "Densities of states are of both spins, and are converged to about 5%, except beside narrow peaks and in dips. Those at the Fermi level are averaged over about 0.1 eV, so beside a steep edge they take in its tail.", "The rest of the states lies in shells that aren't named, such as most elements' outer s, or in no orbital, as between the atoms. Most metals' empty p shells aren't projected on, so their neighbours' counts and shares take in part of that weight.", "The d shell of Lu is wide enough to take in part of the neighbours' states, so its weight in the filled states and at the Fermi level can be too high.", "r²SCAN puts Lu's filled 4f levels too high, so their centre is too shallow.", "These states are calculated without spin–orbit coupling, which would split Lu 4f and Sn 5p.", "The remaining notes are on the crystal's structure and ground state.", "A real form can lie above another if it is made at high pressure or temperature. DFT can also misrank two forms, as r²SCAN puts rutile above anatase, and hcp Co above bcc."], "structure": {"cell": {"a": 7.272, "c": 4.426}, "sites": [["Lu", "3f", 0.4312, 0, 0], ["Ag", "3g", 0.7535, 0, 0.5], ["Sn", "1a", 0, 0, 0], ["Sn", "2d", "1/3", "2/3", 0.5]], "relaxed_in": "r²SCAN", "starting_structure": "a calculated one from the Materials Project"}, "values": {"filled_shells": {"Lu 5d": {"electrons_per_atom": 2.2, "centre_eV": -2.68, "lower_mark_eV": -7.4, "upper_mark_eV": -0.7}, "Lu 4f": {"electrons_per_atom": 14.0, "centre_eV": -5.73, "lower_mark_eV": -5.8, "upper_mark_eV": -5.7}, "Ag 4d": {"electrons_per_atom": 9.8, "centre_eV": -5.42, "lower_mark_eV": -6.1, "upper_mark_eV": -4.4}, "Sn 5s": {"electrons_per_atom": 1.3, "centre_eV": -8.15, "lower_mark_eV": -9.3, "upper_mark_eV": -3.6}, "Sn 5p": {"electrons_per_atom": 3.3, "centre_eV": -2.85, "lower_mark_eV": -5.9, "upper_mark_eV": -1.0}}, "states_at_the_fermi_level_per_eV_per_atom": 0.13, "mean_states_per_eV_per_atom_in_ranges_from_the_fermi_level": {"−1.5 to 0 eV": 0.38, "−0.3 to 0 eV": 0.12, "0 to 0.3 eV": 0.13, "0 to 1.5 eV": 0.48}, "shares_at_the_fermi_level_percent": {"Lu 5d": 66, "Sn 5p": 22, "Ag 4d": 4, "Sn 5s": 1, "the rest": 6}, "states_at_the_fermi_level_per_eV_per_atom_of_its_element": {"Lu 5d": 0.26, "Lu 4f": 0.0, "Ag 4d": 0.017, "Sn 5s": 0.003, "Sn 5p": 0.085}}, "ground_state": {"method": "r²SCAN", "program": "our DFT code", "energy_above_hull_meV_per_atom": 15, "magnetic_order": "none"}, "notes_on_the_results": {"notes": ["Within 1.5 eV of the Fermi level the density of states, per eV and atom and averaged over about 0.1 eV, is highest (0.85) at +1.35 eV. Within 1.5 eV of the Fermi level it is lowest (0.11) at −0.15 eV.", "The remaining notes are on the crystal's structure and ground state.", "The crystal lies 15 meV per atom above another structure of this formula, one from the Materials Project in space group P6_3mc."]}, "run_times": {"this_property": ["Our DFT code, r²SCAN single point with density of states (9 atoms, 288 k-points, 1,815-point k-mesh for the density of states): 31 s on 16 vCPUs (AMD EPYC)."]}}